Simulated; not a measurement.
{"title": "A matched pair for the selective deposition of HfO₂: HfCl₄, with SiMe₂(C₂H₄CF₃)(NMe₂) as the inhibitor, on Cu(111) and on SiO₂", "precursor": "HfCl₄ [hafnium tetrachloride]", "inhibitor": "SiMe₂(C₂H₄CF₃)(NMe₂) [(dimethylamino)dimethyl(3,3,3-trifluoropropyl)silane]", "series": ["Selective deposition: HfCl₄ [hafnium tetrachloride], after each inhibitor, on two surfaces. The first is bare Cu(111), and the second is amorphous SiO₂ with 4.1 OH per nm²"], "method": "Plane-wave PAW DFT, on periodic slabs. Learned potentials quenched any glass and proposed the poses and paths, and r²SCAN+rVV10 refined the lowest, so it gives the structures, bond lengths and charges. The other functionals' energies are single points on those structures, with hybrids only where the slab has a gap. A lower pose or path may exist, and only a few sorts of first reaction were searched. On a layer those were up to three sorts at what is left of the surface, and one attack on the inhibitor.", "known_errors": "Such calculations failed our test of whether they predict a measured selectivity. A kinetic rule, which we fixed beforehand, turned their energies into a call of growth on one surface, on the other, or with no selectivity. It was right for 22 of 50 published cases (44%), where always saying “no selectivity” is right for 25. Of the 25 selective cases it got 6 and had 3 backwards, and it called 9 of the other 25 selective. Where all the functionals agreed it was right for 19 of 38. On 24 further cases it got 11, as does that same guess. This tests the slabs, the energies and that rule together, and says nothing of any one energy's accuracy. The simpler comparisons of rates that are given here weren't tested themselves, and neither they nor the methods' agreement should be read as a forecast of whether or where a film grows. Each surface is one small, ideal patch, which is taken to stay as it is. A rate is that of the most reactive site that was found, however scarce, so a face with few such sites can seem as reactive as one with many. Steps, grain boundaries, dirt, later reactions, the precursor's decomposition in the gas and the growth of nuclei are left out, so a ratio of first steps' rates isn't a film's selectivity. This method's transition states missed our check against measurements: r²SCAN+rVV10 put 18 of 19, mostly of small molecules on silicon and metals, lower against the gas than experiments do, and was off by 0.38 eV on average (76% of their mean size, or 3.7 decades in a rate at 250 °C), and rev-vdW-DF2 by 0.30 eV (59%). A second check judged r²SCAN+rVV10's mean errors by pass marks that we fixed beforehand. Its measurements are mostly of small molecules, and its desorptions mostly of weakly bound ones, near 200 K. The 55 free-energy barriers to desorption from metals were 22% off, mostly too high, which passes, but is no better than guessing one value for all (rev-vdW-DF2 was 30% off, mostly too low, and misses). Without Au and Ag r²SCAN+rVV10's error is 32%, which would miss. The 31 on bare oxides and graphite were 18% off, which passes (rev-vdW-DF2 was 29% off, and misses). The 20 prefactors of desorption were 1.5 decades off, mostly too high, which only just passes, but is no better than guessing one value for all. The 16 free-energy barriers to a first reaction on metals were 26% off, mostly too low, which misses (rev-vdW-DF2 was 26% off, mostly too low, and misses). The 14 free-energy barriers to a layer's decomposition on metals were 51% off, mostly too high, which misses, and is no better than guessing one value for all (rev-vdW-DF2 was 50% off, and misses). The worst was four times too high, in a perfect layer that left its fragments no free site, and 3 more layers gave no value. The 10 chances that a precursor reacts at a collision were 4.2 decades off, too high in 8, which misses, and is no better than guessing one value for all (rev-vdW-DF2 was 4.0 decades off, too high in 8, and misses). About half of those references are our estimates from the dose that saturates a face, whereas the calculation is for its best site. The 12 chances that H₂ or CH₄ reacts at a collision with a metal were 1.6 decades off, too high in 12, which passes (rev-vdW-DF2 was 1.0 decades off, too high in 10, and passes). The 43 full layers' densities were 27% off, which misses. On metals the outcome was right for 42 of 43 molecules that react on heating, and 18 of 27 that leave whole, which misses. Another 5 of its slowest cases hadn't ended. No rate was checked for a precursor of Mo, Ru or Hf, on a native oxide, or for any precursor on a layer. The SiO₂ slab isn't in its lowest form. The values here count from the slab as it was prepared, unless they say otherwise.", "definitions": "Energies are electronic ones, in eV, with no zero-point term. A binding energy, a top and a reaction energy count from the surface and the molecule apart, and are negative where they lie lower. A reaction's top is its highest saddle, or what stands in for one, and its products may lie higher still. Its barrier is that top above the whole molecule's bound state, as it's given. No barrier was searched between that state and the gas or a path's start, so the desorption barrier is taken as the binding's size. A reaction's values are those of the site where its path was followed, and its product may lie lower at another. A table of the fastest reaction's rates takes each method's own fastest at each temperature. But on a layer each reaction's way in from the gas was followed too, and gives the top where it's the harder step. A layer's loss counts from the intact layer, with any co-reactant apart. It's that of one of the better-held molecules, so a weaker one may go sooner, and the last ones later. A method that has no value for it is given r²SCAN+rVV10's in the fates. Those and the uptakes are a freshly dosed layer's, before any co-reactant. A star marks what is bound to the surface, and ·H a molecule or ligand that has taken up a hydrogen.", "rates": {"about": "Rates are by transition-state theory, from each named method's energies on r²SCAN+rVV10's structures, with a value for each temperature. The spread is the range of the methods' logarithms. rev-vdW-DF2 and optB88-vdW are close kin, so their agreement shows little. Gases are ideal, with their translation, rigid rotation, symmetry number and spin. Calculated vibrations are r²SCAN+rVV10's harmonic ones, of the whole molecule and of the surface's light atoms that it engages. A small imaginary one counts as real, and any under 50 cm⁻¹ is raised to that. Vibrations from the clean face are r²SCAN+rVV10's harmonic ones for the same sort of state without the inhibitor, so they leave out any entropy that crowding takes. Estimated vibrations come from a rule of ours, which turns a gas's rigid motions into soft vibrations and is fitted to calculated ones, so their prefactors are only typical ones. On 919 calculated states, most of them outside that fit, it misses the free energy's thermal part by 12% on average (about 13-fold in a rate at 280 °C), and by far more with bulky ligands, so it's shifted to match a like calculated state where there is one. Every site is taken to cover 0.2 nm², to match the calculated one, to ignore its neighbours and to trap each molecule that strikes it while it's empty. Desorption follows from that by detailed balance. “At once” marks a constant over kT/h, about 10¹³ s⁻¹, where this theory fails and no spread is given. A reaction's rate is how fast an unreacted site is converted for good, if that were its only reaction. A product can fall back until its by-product leaves, or until a further step uses it up, which is assumed to take a second. Only the time that a site spends unreacted is counted, so a rate can exceed that step's. A layer's group that leaves as a molecule counts as lost only once it's in the gas. An H atom that splits off an arriving molecule on a metal is assumed not to return. The rate includes the wait for a molecule, so it can't exceed the collisions, and methods that all reach that limit may still differ on the barrier. Tunnelling, other conformers and a weakly bound molecule's free gliding are left out, so the spread isn't the whole error. These are single steps on an ideal face, and not rates of growth.", "celsius": [150, 250, 350], "pressures_Pa": {"precursor": 10, "inhibitor": 100}}, "surfaces": {"Cu(111)": {"is": "bare Cu(111)", "work_function_eV": {"r²SCAN+rVV10": 4.93}}, "SiO₂": {"is": "amorphous SiO₂ with 4.1 OH per nm²", "note": "This is one patch of 1.5 nm² of one glass, whose sites differ from each other and from other patches'. It has strained small rings, and hollows about 5 Å deep.", "slab's_band_edges_from_the_vacuum_eV": {"r²SCAN+rVV10": {"highest_filled": -8.15, "lowest_empty": -1.93}, "HSE06-D3(BJ)": {"highest_filled": -9.09, "lowest_empty": -1.75}}}}, "precursor_on_the_clean_surfaces": {"Cu(111)": {"cell": "0.88 nm², 64 atoms before the gas, 4×4 k-points and 510 eV", "whole_molecule": {"held_by": "4 bonds between its Hf and the face's Cu and 3 bonds between its Cl and the face's Cu", "shortest_distances_Å": {"its Hf to the face's Cu": 2.51, "its Cl to the face's Cu": 2.43}, "its_most_stretched_bond": "Hf–Cl, by 8%", "bader_charge_of_the_bound_molecule_e": -0.3, "binding_energy_eV": {"r²SCAN+rVV10": -1.24, "rev-vdW-DF2": -0.72, "optB88-vdW": -0.78, "spread": "0.52 eV (42%)"}, "vibrations": "calculated", "desorption": {"log10_prefactor_per_second_at_250_C": 16.5, "log10_rate_constant_per_second": {"r²SCAN+rVV10": [3.0, 5.6, 7.4], "rev-vdW-DF2": [9.2, 10.6, 11.6], "optB88-vdW": [8.5, 10.1, 11.1], "spread": [6.2, 5.0, 4.2]}}}, "fastest_reaction_by_r²SCAN+rVV10_at_250_C": {"equation": "HfCl₄ → HfCl₃* + Cl*", "doubts": ["Some of these results are doubtful; see the notes after them."], "sort": "scission of its Hf–Cl bond", "lengths_at_its_top_Å": {"Hf–Cl, parting": 2.95}, "bader_charge_of_the_gas's_atoms_at_its_end_e": -0.21, "barrier_eV": {"r²SCAN+rVV10": 0.13, "rev-vdW-DF2": 0.08, "optB88-vdW": 0.08, "spread": "0.05 eV (38%)"}, "top_eV": {"r²SCAN+rVV10": -1.11, "rev-vdW-DF2": -0.64, "optB88-vdW": -0.7, "spread": "0.47 eV (42%)"}, "reaction_energy_eV": {"r²SCAN+rVV10": -1.19, "rev-vdW-DF2": -0.71, "optB88-vdW": -0.77, "spread": "0.48 eV (40%)"}, "vibrations": "calculated", "log10_prefactor_per_second_at_250_C": 12.8, "notes_on_the_results": {"doubts": ["By r²SCAN+rVV10 at 250 °C its product mostly falls back, so its rate rests on the assumed further step, and would be higher if that is quicker, as when its parts move apart on the metal or one of them desorbs."]}}, "log10_rate_of_the_fastest_reaction_per_site_per_second": {"r²SCAN+rVV10": [0.0, -1.4, -3.1], "rev-vdW-DF2": [-4.6, -6.1, -7.0], "optB88-vdW": [-3.9, -5.5, -6.5], "spread": [4.6, 4.7, 3.9]}}, "SiO₂": {"cell": "1.45 nm², 101 atoms before the gas, 1×1 k-points and 540 eV", "whole_molecule": {"held_by": "2 bonds between its Hf and the face's O and 2 hydrogen bonds between its Cl and the face's H", "shortest_distances_Å": {"its Hf to the face's O": 2.32, "its Cl to the face's H": 2.36}, "its_most_stretched_bond": "Hf–Cl, by 6%", "bader_charge_of_the_bound_molecule_e": -0.04, "binding_energy_eV": {"r²SCAN+rVV10": -1.32, "rev-vdW-DF2": -1.03, "optB88-vdW": -1.28, "HSE06-D3(BJ)": -1.36, "ωB97M-V": -1.44, "spread": "0.41 eV (31%)"}, "vibrations": "calculated", "desorption": {"log10_prefactor_per_second_at_250_C": 17.4, "log10_rate_constant_per_second": {"r²SCAN+rVV10": [3.0, 5.7, 7.6], "rev-vdW-DF2": [6.4, 8.5, 9.9], "optB88-vdW": [3.5, 6.2, 8.0], "HSE06-D3(BJ)": [2.5, 5.4, 7.3], "ωB97M-V": [1.6, 4.6, 6.7], "spread": [4.8, 3.9, 3.2]}}}, "fastest_reaction_by_r²SCAN+rVV10_at_250_C": {"equation": "O–H* + HfCl₄ → O–HfCl₃* + HCl", "sort": "exchange of its Cl with the face's O–H", "lengths_at_its_top_Å": {"O–H, parting": 1.39, "H–Cl, forming": 1.43, "Hf–O, forming": 2.1}, "barrier_eV": {"r²SCAN+rVV10": 0.59, "rev-vdW-DF2": 0.57, "optB88-vdW": 0.59, "HSE06-D3(BJ)": 0.63, "ωB97M-V": 0.72, "spread": "0.15 eV (25%)"}, "top_eV": {"r²SCAN+rVV10": -0.73, "rev-vdW-DF2": -0.47, "optB88-vdW": -0.69, "HSE06-D3(BJ)": -0.73, "ωB97M-V": -0.72, "spread": "0.26 eV (36%)"}, "reaction_energy_with_the_by_product_in_the_gas_eV": {"r²SCAN+rVV10": -0.56, "rev-vdW-DF2": -0.43, "optB88-vdW": -0.59, "HSE06-D3(BJ)": -0.66, "ωB97M-V": -0.67, "spread": "0.24 eV (43%)"}, "desorption_barrier_of_the_by_product_eV": {"r²SCAN+rVV10": 0.5, "rev-vdW-DF2": 0.4, "optB88-vdW": 0.49, "HSE06-D3(BJ)": 0.43, "ωB97M-V": 0.49, "spread": "0.10 eV (20%)"}, "vibrations": "calculated", "log10_prefactor_per_second_at_250_C": 12.5}, "log10_rate_of_the_fastest_reaction_per_site_per_second": {"r²SCAN+rVV10": [4.2, 4.1, 4.0], "rev-vdW-DF2": [4.1, 3.7, 3.1], "optB88-vdW": [4.2, 4.1, 4.0], "HSE06-D3(BJ)": [4.2, 4.1, 4.0], "ωB97M-V": [4.1, 4.1, 4.0], "spread": [0.1, 0.4, 0.9]}}}, "inhibitor_on_the_clean_surfaces": {"Cu(111)": {"cell": "0.88 nm², 64 atoms before the gas, 4×4 k-points and 570 eV", "doubts": ["Some of these results are doubtful; see the notes after them."], "whole_molecule": {"held_by": "no bond or hydrogen bond, going by distances", "shortest_distances_Å": {"its N to the face's Cu": 2.35}, "its_most_stretched_bond": "Si–N, by 4%", "bader_charge_of_the_bound_molecule_e": -0.04, "binding_energy_eV": {"r²SCAN+rVV10": -1.13, "rev-vdW-DF2": -0.79, "optB88-vdW": -1.02, "spread": "0.34 eV (30%)"}, "vibrations": "calculated", "desorption": {"log10_prefactor_per_second_at_250_C": 19.3, "log10_rate_constant_per_second": {"r²SCAN+rVV10": [6.6, 9.0, 10.7], "rev-vdW-DF2": [10.7, 12.4, "at once"], "optB88-vdW": [7.9, 10.1, 11.6], "spread": [4.1, 3.4, null]}}}, "fastest_reaction_by_r²SCAN+rVV10_at_250_C": {"equation": "SiMe₂(C₂H₄CF₃)(NMe₂) → C₇H₁₅F₃NSi* + H*, by C–H scission", "doubts": ["Some of these results are doubtful; see the notes after them."], "sort": "scission of one of its C–H bonds", "lengths_at_its_top_Å": {"C–H, parting": 2.1}, "bader_charge_of_the_gas's_atoms_at_its_end_e": -0.3, "barrier_eV": {"r²SCAN+rVV10": 1.01, "rev-vdW-DF2": 0.89, "optB88-vdW": 0.96, "spread": "0.12 eV (12%)"}, "top_eV": {"r²SCAN+rVV10": -0.12, "rev-vdW-DF2": 0.1, "optB88-vdW": -0.06, "spread": "0.22 eV (183%)"}, "reaction_energy_eV": {"r²SCAN+rVV10": -0.41, "rev-vdW-DF2": -0.08, "optB88-vdW": -0.24, "spread": "0.33 eV (80%)"}, "vibrations": "calculated", "log10_prefactor_per_second_at_250_C": 13.4, "notes_on_the_results": {"doubts": ["By r²SCAN+rVV10 at 250 °C its H could return within a second, so its rate holds only if that H is carried off.", "On its path the molecule comes near its periodic image, so the values include that contact."]}}, "log10_rate_of_the_fastest_reaction_per_site_per_second": {"r²SCAN+rVV10": [1.5, 1.0, 0.7], "rev-vdW-DF2": [-1.2, -1.2, -1.1], "optB88-vdW": [0.7, 0.4, 0.2], "spread": [2.7, 2.2, 1.8]}, "other_reactions": [{"equation": "SiMe₂(C₂H₄CF₃)(NMe₂) → SiMe₂(C₂H₄CF₃)* + NMe₂*", "doubts": ["Some of these results are doubtful; see the notes after them."], "r²SCAN+rVV10": {"top_eV": 0.67, "reaction_energy_eV": -0.61}, "notes_on_the_results": {"doubts": ["At 250 °C its product mostly falls back.", "On its path the molecule comes near its periodic image, so the values include that contact."]}}], "notes_on_the_results": {"doubts": ["The bound molecule comes within 2.6 Å of its periodic image, so its energy includes that contact."]}}, "SiO₂": {"cell": "1.45 nm², 101 atoms before the gas, 1×1 k-points and 570 eV", "whole_molecule": {"held_by": "1 hydrogen bond between its N and the face's H", "shortest_distances_Å": {"its N to the face's H": 1.52}, "its_most_stretched_bond": "Si–N, by 3%", "bader_charge_of_the_bound_molecule_e": 0.12, "binding_energy_eV": {"r²SCAN+rVV10": -1.16, "rev-vdW-DF2": -1.11, "optB88-vdW": -1.39, "HSE06-D3(BJ)": -1.23, "ωB97M-V": -1.12, "spread": "0.28 eV (24%)"}, "vibrations": "calculated", "desorption": {"log10_prefactor_per_second_at_250_C": 19.5, "log10_rate_constant_per_second": {"r²SCAN+rVV10": [6.6, 9.1, 10.8], "rev-vdW-DF2": [7.2, 9.6, 11.1], "optB88-vdW": [3.8, 6.9, 8.9], "HSE06-D3(BJ)": [5.8, 8.4, 10.2], "ωB97M-V": [7.1, 9.5, 11.1], "spread": [3.4, 2.7, 2.2]}}}, "fastest_reaction_by_r²SCAN+rVV10_at_250_C": {"equation": "O–H* + SiMe₂(C₂H₄CF₃)(NMe₂) → O–SiMe₂(C₂H₄CF₃)* + HNMe₂", "doubts": ["Some of these results are doubtful; see the notes after them."], "sort": "exchange of its NMe₂ with the face's O–H", "lengths_at_its_top_Å": {"O–H, parting": 2.17, "H–N, forming": 1.02, "Si–O, forming": 1.88}, "barrier_eV": {"r²SCAN+rVV10": 0.47, "rev-vdW-DF2": 0.6, "optB88-vdW": 0.58, "HSE06-D3(BJ)": 0.69, "ωB97M-V": 0.44, "spread": "0.25 eV (53%)"}, "top_eV": {"r²SCAN+rVV10": -0.69, "rev-vdW-DF2": -0.51, "optB88-vdW": -0.81, "HSE06-D3(BJ)": -0.54, "ωB97M-V": -0.67, "spread": "0.30 eV (43%)"}, "reaction_energy_with_the_by_product_in_the_gas_eV": {"r²SCAN+rVV10": -1.16, "rev-vdW-DF2": -1.03, "optB88-vdW": -1.25, "HSE06-D3(BJ)": -1.15, "ωB97M-V": -1.16, "spread": "0.22 eV (19%)"}, "desorption_barrier_of_the_by_product_eV": {"r²SCAN+rVV10": 0.45, "rev-vdW-DF2": 0.43, "optB88-vdW": 0.58, "HSE06-D3(BJ)": 0.48, "ωB97M-V": 0.48, "spread": "0.15 eV (33%)"}, "vibrations": "calculated", "log10_prefactor_per_second_at_250_C": 11.7, "notes_on_the_results": {"doubts": ["Its saddle is very loose, or another motion's."]}}, "log10_rate_of_the_fastest_reaction_per_site_per_second": {"r²SCAN+rVV10": [3.3, 2.1, 1.3], "rev-vdW-DF2": [1.2, 0.4, -0.1], "optB88-vdW": [3.4, 3.3, 2.4], "HSE06-D3(BJ)": [1.5, 0.8, 0.2], "ωB97M-V": [3.2, 2.0, 1.2], "spread": [2.2, 2.9, 2.5]}}}, "inhibitor_layers": {"Cu(111)": {"no_layer": "No layer was built, since by r²SCAN+rVV10 the whole molecule leaves within a second even at 100 °C, and no reaction that was found would leave a lasting product within an hour at 1 kPa and up to 400 °C."}, "SiO₂": {"form": "a layer of SiC₅H₁₀F₃ from SiMe₂(C₂H₄CF₃)(NMe₂), held by Si–O bonds, in place of some of the face's H (SiMe₂(C₂H₄CF₃)(NMe₂) + H* → SiC₅H₁₀F₃* + C₂H₇N)", "molecules_in_the_cell": 3, "molecules_per_nm2": 2.1, "height_Å": 4.1, "bonds_to_the_face": {"Si–O": {"for_each_molecule": 1.0, "mean_Å": 1.67}}, "share_of_the_face_hidden_from_above": 0.83, "widest_opening_from_above_Å": 3.3, "widest_opening_with_one_missing_Å": 5.6, "face's_protons_left_in_the_cell": {"O–H": 3}, "energy_of_adding_the_first_eV": {"r²SCAN+rVV10": -1.22, "rev-vdW-DF2": -1.13, "optB88-vdW": -1.36, "HSE06-D3(BJ)": -1.28, "ωB97M-V": -1.24, "spread": "0.23 eV (19%)"}, "loss_by_heat": {"equation": "C₅H₁₀F₃OSi* + H* → C₅H₁₁F₃OSi", "reaction_energy_with_the_by_product_in_the_gas_eV": {"r²SCAN+rVV10": 2.99, "rev-vdW-DF2": 2.67, "optB88-vdW": 3.17, "HSE06-D3(BJ)": 2.9, "ωB97M-V": 3.04, "spread": "0.50 eV (17%)"}, "vibrations": "calculated", "log10_rate_per_molecule_per_second": {"r²SCAN+rVV10": [-14.8, -8.3, -3.9], "rev-vdW-DF2": [-11.1, -5.3, -1.4], "optB88-vdW": [-17.0, -10.0, -5.3], "HSE06-D3(BJ)": [-13.8, -7.5, -3.2], "ωB97M-V": [-15.5, -8.8, -4.3], "spread": [5.9, 4.7, 3.9]}, "notes_on_the_results": {"doubts": ["Its energy rises all the way to its products, with no transition state."]}}}}, "precursor_on_a_full_layer": {"SiO₂": {"cell": "1.45 nm², with 155 atoms in the slab and its layer, 1×1 k-points and a cutoff of 570 eV", "whole_molecule": {"held_by": "bonding of its Hf to the face's O", "shortest_distances_Å": {"its Hf to the face's O": 2.38}, "height_of_its_Hf_above_the_undisturbed_layer's_highest_heavy_atom_Å": -2.2, "bader_charge_of_the_bound_molecule_e": 0.0, "binding_energy_eV": {"r²SCAN+rVV10": -0.69, "rev-vdW-DF2": -0.41, "optB88-vdW": -0.74, "HSE06-D3(BJ)": -0.63, "ωB97M-V": -0.82, "spread": "0.41 eV (59%)"}, "vibrations": "estimated", "desorption": {"log10_prefactor_per_second_at_250_C": 17.3, "log10_rate_constant_per_second": {"r²SCAN+rVV10": [9.2, 10.8, 11.8], "rev-vdW-DF2": [12.5, "at once", "at once"], "optB88-vdW": [8.6, 10.3, 11.4], "HSE06-D3(BJ)": [9.9, 11.3, 12.3], "ωB97M-V": [7.6, 9.5, 10.7], "spread": [4.9, null, null]}}}, "fastest_reaction_by_r²SCAN+rVV10_at_250_C": {"equation": "O–H* + HfCl₄ → O–HfCl₃* + HCl", "sort": "exchange of its Cl with the face's O–H", "lengths_at_its_top_Å": {"O–H, parting": 1.57, "H–Cl, forming": 1.37, "Hf–O, forming": 2.05}, "barrier_eV": {"r²SCAN+rVV10": 0.87, "rev-vdW-DF2": 0.83, "optB88-vdW": 0.83, "HSE06-D3(BJ)": 0.91, "ωB97M-V": 0.95, "spread": "0.12 eV (14%)"}, "top_eV": {"r²SCAN+rVV10": 0.19, "rev-vdW-DF2": 0.41, "optB88-vdW": 0.09, "HSE06-D3(BJ)": 0.29, "ωB97M-V": 0.13, "spread": "0.32 eV (168%)"}, "desorption_barrier_of_the_by_product_eV": {"r²SCAN+rVV10": 0.26, "rev-vdW-DF2": 0.12, "optB88-vdW": 0.2, "HSE06-D3(BJ)": 0.13, "ωB97M-V": 0.21, "spread": "0.14 eV (54%)"}, "vibrations": "calculated and from the clean face and estimated", "log10_prefactor_per_second_at_250_C": 13.1}, "log10_rate_of_the_fastest_reaction_per_site_per_second": {"r²SCAN+rVV10": [-2.2, -1.9, -1.6], "rev-vdW-DF2": [-4.9, -4.1, -3.4], "optB88-vdW": [-1.1, -1.0, -0.8], "HSE06-D3(BJ)": [-3.4, -2.8, -2.4], "ωB97M-V": [-1.6, -1.3, -1.2], "spread": [3.8, 3.1, 2.6]}, "other_reactions": [{"equation": "O–[C₅H₁₀F₃Si]* + HfCl₄ → O–HfCl₃* + [C₅H₁₀F₃Si]Cl, where the inhibitor's group is in square brackets", "r²SCAN+rVV10": {"top_eV": 1.27}}]}}, "precursor_on_a_layer_with_one_molecule_missing": {"SiO₂": {"cell": "1.45 nm², with 137 atoms in the slab and its layer, 1×1 k-points and a cutoff of 570 eV", "whole_molecule": {"held_by": "bonding of its Hf to the face's O", "shortest_distances_Å": {"its Hf to the face's O": 2.38}, "height_of_its_Hf_above_the_undisturbed_layer's_highest_heavy_atom_Å": -2.8, "bader_charge_of_the_bound_molecule_e": -0.02, "binding_energy_eV": {"r²SCAN+rVV10": -0.92, "rev-vdW-DF2": -0.71, "optB88-vdW": -1.0, "HSE06-D3(BJ)": -0.99, "ωB97M-V": -1.01, "spread": "0.30 eV (33%)"}, "vibrations": "estimated", "desorption": {"log10_prefactor_per_second_at_250_C": 17.8, "log10_rate_constant_per_second": {"r²SCAN+rVV10": [6.7, 8.8, 10.3], "rev-vdW-DF2": [9.2, 10.8, 11.9], "optB88-vdW": [5.8, 8.1, 9.6], "HSE06-D3(BJ)": [5.8, 8.1, 9.7], "ωB97M-V": [5.6, 7.9, 9.5], "spread": [3.6, 2.9, 2.4]}}}, "fastest_reaction_by_r²SCAN+rVV10_at_250_C": {"equation": "O–H* + HfCl₄ → O–HfCl₃* + HCl", "sort": "exchange of its Cl with the face's O–H", "lengths_at_its_top_Å": {"O–H, parting": 1.38, "H–Cl, forming": 1.44, "Hf–O, forming": 2.04}, "barrier_eV": {"r²SCAN+rVV10": 0.62, "rev-vdW-DF2": 0.53, "optB88-vdW": 0.55, "HSE06-D3(BJ)": 0.62, "ωB97M-V": 0.76, "spread": "0.23 eV (37%)"}, "top_eV": {"r²SCAN+rVV10": -0.3, "rev-vdW-DF2": -0.18, "optB88-vdW": -0.44, "HSE06-D3(BJ)": -0.37, "ωB97M-V": -0.26, "spread": "0.26 eV (87%)"}, "reaction_energy_with_the_by_product_in_the_gas_eV": {"r²SCAN+rVV10": -0.21, "rev-vdW-DF2": -0.18, "optB88-vdW": -0.38, "HSE06-D3(BJ)": -0.35, "ωB97M-V": -0.3, "spread": "0.20 eV (95%)"}, "desorption_barrier_of_the_by_product_eV": {"r²SCAN+rVV10": 0.43, "rev-vdW-DF2": 0.35, "optB88-vdW": 0.44, "HSE06-D3(BJ)": 0.39, "ωB97M-V": 0.41, "spread": "0.09 eV (21%)"}, "vibrations": "calculated and from the clean face and estimated", "log10_prefactor_per_second_at_250_C": 13.1}, "log10_rate_of_the_fastest_reaction_per_site_per_second": {"r²SCAN+rVV10": [3.2, 2.5, 2.0], "rev-vdW-DF2": [1.9, 1.4, 1.0], "optB88-vdW": [4.1, 3.7, 3.1], "HSE06-D3(BJ)": [3.9, 3.2, 2.6], "ωB97M-V": [2.8, 2.1, 1.6], "spread": [2.2, 2.3, 2.1]}, "other_reactions": [{"equation": "O–[C₅H₁₀F₃Si]* + HfCl₄ → O–HfCl₃* + [C₅H₁₀F₃Si]Cl, where the inhibitor's group is in square brackets", "r²SCAN+rVV10": {"top_eV": 0.39, "reaction_energy_with_the_by_product_in_the_gas_eV": -0.09}}]}}, "comparison": {"about": "These are calculated steps on ideal slabs, and no forecast of whether or where a film grows, even where the methods agree. A rule that we built on such steps called 22 of 50 published cases of selective deposition rightly (44%), where always saying “no selectivity” gets 25. What follows comes from the same states as the rates above. The precursor's uptake is how often an empty site gains it for at least a second. Where the bound molecule stays that long, every collision is assumed to count, less any that a calculated saddle before that state turns back. Otherwise it's the collisions times the chance of its likeliest reaction that leaves its central atom there. It has a range where a product can fall back or carry that atom off, or where the whole molecule, if it ignored its neighbours, would fill most sites but leaves within a second, as the further step that uses that state up takes a second or no time. Where r²SCAN+rVV10 has a by-product leave within that second, its calculated exit is the further step, and gives no range. By our own criterion the inhibitor stays where a lone molecule takes the layer's form within 100 s at 100 Pa, and then can't return to the gas within a second. A form that loses an H to a metal, or an acidic one to a bare metallic nitride's N or a metal's adsorbed O (whose hop to the metal is assumed), stays instead unless it's over 0.2 eV uphill in free energy, with that H adsorbed or gone as H₂ at 0.1 Pa, and always where we lack the H's energy. The layer is then taken to be complete, unless heat removes one of its molecules, or takes one over the top of a scission on a metal (other than a β hydrogen's), within a second, which may only thin it, and the precursor then has no rate. Nor has it where a form that wouldn't last crosses such a top, or loses one of two fragments other than H, sooner than it returns to the gas. Otherwise, where no form stays the surface is taken to be clean, though a few molecules may still break there, and where only another form does, whose layer wasn't calculated, the precursor has no rate. A layer is full by our own cut-off on what a further molecule gains, and a missing molecule's site is as it was before the inhibitor came. Further bonds, cross-links and reactions of a molecule's leftover ligands are left out, and only a few sorts of loss were searched. A form that has given off a by-product is assumed not to return, though on a hydroxylated oxide it might, by taking a neighbouring OH's proton.", "the_inhibitor's_fate": {"Cu(111)": {"r²SCAN+rVV10": ["reacts too slowly to stay", "doesn't stay", "doesn't stay"], "rev-vdW-DF2": ["reacts too slowly to stay", "doesn't stay", "doesn't stay"], "optB88-vdW": ["reacts too slowly to stay", "doesn't stay", "doesn't stay"]}, "SiO₂": {"r²SCAN+rVV10": ["stays", "stays", "stays"], "rev-vdW-DF2": ["stays", "stays", "stays"], "optB88-vdW": ["stays", "stays", "stays"], "HSE06-D3(BJ)": ["stays", "stays", "stays"], "ωB97M-V": ["stays", "stays", "stays"]}}, "log10_of_the_precursor's_uptake_on_Cu(111)_over_that_on_SiO₂": {"without the inhibitor": {"r²SCAN+rVV10": ["-3.0 to 0.0", "-5.5 to 0.0", "-7.1 to 0.0"], "rev-vdW-DF2": ["-8.7 to 0.1", "-9.8 to 0.4", "-10.1 to 0.9"], "optB88-vdW": ["-8.1 to 0.0", "-9.6 to 0.0", "-10.5 to 0.0"], "spread": [5.7, 4.3, 3.4]}}, "at_250_C": {"the inhibitor": "By r²SCAN+rVV10, on Cu(111) the inhibitor doesn't stay, and on SiO₂ it stays. On SiO₂ one more molecule would still lower the free energy, by about 0.7 eV, so a real layer may be denser, and may block better. On SiO₂ no rate is given for the layer's loss by H₂O.", "without the inhibitor": "By r²SCAN+rVV10, on Cu(111) the precursor is taken up by reacting (HfCl₄ → HfCl₃* + Cl*), at about 10^-1 s⁻¹, or at about 10^4 s⁻¹ if that product, which can fall back, is used up at once. On SiO₂ the precursor is taken up by reacting (O–H* + HfCl₄ → O–HfCl₃* + HCl), at about 10^4 s⁻¹. Its calculated uptake is left undecided between the two by all 3 methods."}}, "run_times": {"about": "Measured hours of all the calculations that this pair draws on, most of which other records share. A card is a GPU.", "programs": ["dft", "dft", "PET-MAD-S 1.6.0", "dft-python", "simple-dftd3 1.7"], "r²SCAN+rVV10": {"core_hours": 729.28}, "rev-vdW-DF2": {"core_hours": 58.82}, "optB88-vdW": {"core_hours": 52.25}, "HSE06-D3(BJ)": {"core_hours": 57.96, "card_hours": 0.03}, "ωB97M-V": {"core_hours": 158.0, "card_hours": 0.07}, "searches, and other runs": {"core_hours": 324.6, "card_hours": 0.13}}}